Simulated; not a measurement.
{"formula": "ZrCuZnSn", "space_group": "Pmmm", "property": "optical response and colour of a metal", "method": {"name": "r²SCAN", "program": "dft", "known_error": "In our tests on 21 metals, its reflectance near 633 nm missed the measured one by 4 percentage points in the median, but by 19 to 28 in copper, TiN and AuAl₂, and in an earlier test by 38 in VN."}, "notes": ["The spectrum is that of independent particles, without local fields or spin–orbit coupling. The free electrons' damping isn't calculated, but taken as 0.1 eV. The transitions between bands are smeared by 0.1 eV, and their lifetimes, which would smooth peaks and dips, are left out.", "A reflectance is a flat surface's at normal incidence, and the colour is that of its mirror reflection in daylight. They and ε are means over polarisations. The film is free-standing and has that mean ε, and the sunlight is AM1.5G. The sphere is far smaller than the wavelength, and a value for a range is a mean over photon energy. The dip is the lowest clear local minimum from 390 to 750 nm, and its place is only rough.", "r²SCAN puts the filled d bands of Cu too high, so any transitions from them begin too low, in a true metal by some tenths of an eV.", "The lowest plasmon is taken as the first energy at which ε₁ rises through zero with an ε₂ under 2, or under 5 if that zero is sharp. The strongest peak of energy loss can lie far higher. Over 8 eV ε₁ often grazes zero, so the plasmon can be many eV wide, and another zero could have counted. Its energy hasn't been tested against measurement."], "values": {"unscreened_plasma_energy_of_free_electrons_eV": 4.81, "least_unscreened_plasma_energy_over_polarisations_eV": 4.58, "polarisation_of_plasmon_and_onset": "none, as they are those of the mean ε", "lowest_plasmon_eV": 14.97, "interband_onset_eV": null, "reflectance_percent": {"450 nm": 49, "550 nm": 50, "633 nm": 45, "650 nm": 45}, "permittivity_at_633_nm": {"ε1": 8.0, "ε2": 16}, "dip_in_reflectance": {"wavelength_nm": 670, "reflectance_percent": 45}, "interband_ε2": {"0.5 eV": 19, "0.75 eV": 20, "1 eV": 21, "1.25 eV": 18, "1.5 eV": 16, "2 eV": 16, "3 eV": 14, "5 eV": 12}, "colour_CIELAB": {"L*": 75, "a*": -4, "b*": 0, "C*": 4}, "sunlight_absorbed_by_an_opaque_piece_percent": 48, "daylight_through_a_10_nm_film_percent": 23, "width_of_hyperbolic_range_eV": 0.0, "absorption_of_a_small_sphere_in_water_um2_per_um3": {"400 to 700 nm": 13, "700 to 1350 nm": 6.9}, "mean_interband_ε2_from_800_to_2500_nm": 19}, "structure": {"cell": {"a": 4.098, "b": 4.124, "c": 4.15}, "sites": [["Zr", "1a", 0, 0, 0], ["Cu", "1g", 0, 0.5, 0.5], ["Zn", "1f", 0.5, 0.5, 0], ["Sn", "1d", 0.5, 0, 0.5]], "relaxed_in": "r²SCAN", "starting_structure": "a calculated one from the Alexandria database"}, "ground_state": {"method": "r²SCAN", "program": "dft", "energy_above_hull_meV_per_atom": 62, "magnetic_order": "none"}, "notes_on_the_results": {"notes": ["The free electrons' plasma energy is 4.81 eV (5.1 along a, 4.6 along b and 4.8 along c). The mean ε₁ first rises through zero at 1.23 eV, but with an ε₂ of 20 that is too damped to count as a plasmon. The lowest zero that is sharp, or has little loss, is the plasmon at 14.97 eV.", "Up to 8 eV, the mean ε₂ of the transitions between bands has a local peak of 20 at 2.4 eV. It is already over 1 at 0.3 eV, the lowest energy that is looked at, so no onset is given. A clear window, in which it stays under 1 just above the plasmon, is looked for only where the plasmon lies under 5 eV.", "At 633 nm, depending on the polarisation, it reflects 48% along a, 41% along b and 48% along c, a contrast of 7 points.", "The absorption of a small sphere of it in water has no strong, clear peak between 0.5 and 5 eV, but rises to 45 μm² per μm³ by 5 eV. The sphere's plasmon needs ε₁ near −3.5 and a small ε₂.", "From 4.24 eV to 4.70 eV, ε₁ is negative for one polarisation and positive for another, and that is the widest of several such stretches. But to count as hyperbolic it has to be larger in size than ε₂ in both, and no such range is 0.05 eV wide. Within that stretch it comes nearest at 4.69 eV, where ε is −0.17 + 13i along a, 0.18 + 13i along b and −0.25 + 13i along c."]}, "run_times": {"this_property": ["r²SCAN single point with independent-particle optics (4 atoms, 896 k-points, 448-point k-mesh for the optics, 57 bands, k·p interpolation between the k-points): 34 s on 4 vCPUs (AMD EPYC)."]}}